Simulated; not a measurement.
{"formula": "AgInSiS4", "space_group": "I-4", "property": "band gap under pressure", "method": {"name": "r²SCAN, from cells of slightly less and more volume with the shape and atoms relaxed, at 0 K", "program": "dft", "known_error": "In our tests of r²SCAN on nine mostly stiff crystals without moments, the gap's dE/d ln V was on average 1.0 eV from the measured one and its dE/dP 7 meV per GPa, though a soft crystal's error per GPa can be many times that."}, "notes": ["The remaining notes are on the crystal's structure and ground state.", "r²SCAN puts Cu's and Ag's filled d levels too high, so such a compound's gap is typically 0.6 to 1.1 eV too narrow, and can close."], "values": {"gap_slope_with_pressure_meV_per_GPa": 96.5, "gap_slope_with_log_volume_eV": -3.6, "least_direct_gap_slope_with_log_volume_eV": -1.63, "hydrostatic_bulk_modulus_GPa": 37.4}, "structure": {"cell": {"a": 5.912, "c": 9.697}, "sites": [["Ag", "2a", 0, 0, 0], ["In", "2b", 0, 0, 0.5], ["Si", "2c", 0, 0.5, 0.25], ["S", "8g", 0.2177, 0.2729, 0.3575]], "relaxed_in": "r²SCAN", "starting_structure": "a calculated one, made by putting other elements into a structure from the Materials Project or the Crystallography Open Database and relaxing it with the learned potential PET-OMat"}, "ground_state": {"method": "r²SCAN", "program": "dft", "energy_above_hull_meV_per_atom": 2, "band_gap_eV": 2.23, "magnetic_order": "none"}, "notes_on_the_results": {"notes": ["With 2% less and more volume (steps of 0.02 in ln V), and the shape and atoms relaxed, the pressure changes by +0.77 and −0.72 GPa, which is a bulk modulus of 37.4 GPa. Each 1% of volume changes a by 0.43% and c by 0.14%.", "The r²SCAN gap changes by +72 meV when squeezed and by −72 meV when stretched, so dE/d ln V is −3.60 eV and dE/dP is 96.5 meV per GPa.", "The least direct gap changes by +31 meV when squeezed and by −34 meV when stretched, so its dE/d ln V is −1.63 eV and its dE/dP is 43.7 meV per GPa."]}, "run_times": {"this_property": ["r²SCAN relaxation in a fixed cell, 5 runs (7 atoms, 245 k-points): from 7 s (1 step) to 11 s (3 steps) on 16 vCPUs (AMD EPYC), summing to 43 s.", "r²SCAN single point with band energies, 3 runs (7 atoms, 4×4×4 k-mesh, bands at 45 k-points): 10 to 12 s each on 4 vCPUs (AMD EPYC), summing to 33 s.", "Together these used 14 vCPU-minutes."]}}